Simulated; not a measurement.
{"formula": "NaCu4As2", "space_group": "R-3m", "property": "relaxed structure and formation energy", "method": {"name": "r²SCAN", "program": "dft", "known_error": "On compounds other than oxides and halides in our tests, it missed measured formation enthalpies by 0.06 eV per atom and volumes by 1.6% on average. Its competing phases and elements may have used any of our builds. Put on one zero, their energies agreed within 0.13 meV per atom in nine of ten, but about one magnetic run in fifty ended in another state."}, "notes": ["A learned potential took the relaxation's first steps, and DFT finished it. No distortion of lower symmetry was looked for, except any that an order of spins or orbitals brings, so the crystal may be unstable against one.", "The hull is built from a list of measured and predicted phases of these elements, in the same method. Most of those were relaxed by a learned potential and then loosely by DFT, which in a few left the potential's cell as it was.", "In our tests the cohesive energies of 22 transition metals missed by 0.4 eV per atom on average, and a compound carries its elements' errors in proportion.", "The states at the Fermi level are averaged over about 0.1 eV.", "A label such as Cu1 counts that element's sites, in the structure's order.", "The formation energy is relative to bcc Na, fcc Cu and black As (not its usual form).", "Our list of phases has no other structure of this formula, so none was compared."], "structure": {"cell": {"a": 4.063, "c": 23.777}, "sites": [["Na", "3a", 0, 0, 0], ["Cu", "6c", 0, 0, 0.1443], ["Cu", "6c", 0, 0, 0.4417], ["As", "6c", 0, 0, 0.2484]], "relaxed_in": "r²SCAN", "before_relaxation": {"source": "a calculated one from the Open Quantum Materials Database", "space_group": "R-3m", "cell": {"a": 4.1, "c": 23.702}, "sites": [["Na", "3a", 0, 0, 0], ["Cu", "6c", 0, 0, 0.1434], ["Cu", "6c", 0, 0, 0.4392], ["As", "6c", 0, 0, 0.2498]]}}, "values": {"formation_energy_eV_per_atom": -0.192, "energy_above_hull_meV_per_atom": 2, "cohesive_energy_eV_per_atom": 3.39, "band_gap_eV": 0.0, "states_at_fermi_level_per_eV_per_atom": 0.28, "unenhanced_sommerfeld_coefficient_mJ_per_K2_per_mol_of_atoms": 0.66, "density_g_per_cm3": 6.26, "volume_Å3_per_atom": 16.19, "magnetic_order": "none", "dimensions_of_bonding": 3, "is_polar": false, "nearest_neighbours_Å": {"Cu–As": 2.41, "Na–As": 3.1}, "neighbours": {"Na": "6 As at 3.10 Å [NaAs₆ octahedron, angles 82 to 98°]", "Cu1": "4 As (1 at 2.47 and 3 at 2.74 Å) and 6 Cu (3 at 2.50 and 3 at 2.58 Å) [CuAs₄ tetrahedron, uneven bonds, angles 96 to 121°]", "Cu2": "3 As at 2.41 Å and 4 Cu (3 at 2.50 and 1 at 2.77 Å)", "As": "7 Cu (3 at 2.41, 1 at 2.47 and 3 at 2.74 Å) and 3 Na at 3.10 Å"}, "shortest_distances_of_other_pairs_Å": {"Na–Cu": 3.43}, "lowest_mixture_of_other_formulas": [{"formula": "NaCu2As2", "space_group": "I4/mmm", "share_of_atoms": 0.714, "formation_energy_eV_per_atom": -0.271, "structure_is_from": "OQMD"}, {"formula": "Cu", "share_of_atoms": 0.286}], "energy_above_that_mixture_meV_per_atom": 2}, "notes_on_the_results": {"notes": ["Through its 6 As, Na shares faces with 2 Cu, edges with 6 Na and 6 Cu, and corners with 24 Cu. Through its 4 As, Cu1 shares a face with 1 Na, edges with 6 Cu, and corners with 9 Na and 12 Cu (Cu–As–Cu 77 to 136°). Through its 3 As, Cu2 shares edges with 3 Na and 3 Cu, and corners with 3 Na and 12 Cu (Cu–As–Cu 77 to 136°).", "The relaxed crystal is itself among the listed phases, one built by analogy.", "No lower state came from starting with parallel spins."]}, "run_times": {"relaxation_and_ground_state": ["r²SCAN single point, 5 runs (7 atoms): from 7 s (338 k-points, light settings) to 13 s (864 k-points) on 4 vCPUs (AMD EPYC), summing to 50 s.", "r²SCAN relaxation (7 atoms, 392 k-points, 6 steps): 16 s on 4 vCPUs (AMD EPYC).", "r²SCAN single point with band energies (7 atoms, 400 k-points, bands at 213 k-points): 14 s on 4 vCPUs (AMD EPYC).", "Together these used 5.3 vCPU-minutes."]}}